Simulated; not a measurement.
{"formula": "Ta3Ru5B2", "space_group": "P4/mbm", "property": "Seebeck coefficient against doping and temperature", "of": {"carriers": "electrons"}, "method": {"name": "Boltzmann equation at a constant relaxation time, on HSE06's bands with spin–orbit coupling, as our own script fitted them to its levels and r²SCAN's", "program": "The DFT code and BoltzTraP2 26.3.1", "known_error": "In our tests on five undoped semimetals at 300 K, it had the wrong sign in two, and missed the measured coefficients by 8 to 79 μV/K, while it gave another, Fe₂VAl, a false gap of about 1 eV. In later tests with the DFT code on ScAs and WSi₂, whose bands overlap by over 1 eV, it had the right signs, and missed their small coefficients by up to 7 μV/K. Our only test on a doped crystal whose bands overlap by over 0.1 eV in r²SCAN was Cu₃SbSe₄, which is really a semiconductor, and there it missed measured coefficients by up to 370 μV/K. Our checks add no k-points between the lines that a note describes, so a value can occasionally be off by several times what they show, above all where many bands cross near an edge, as in a supercell."}, "notes": ["Each mass is that of one parabolic band with as many electrons and the same conductivity or Seebeck coefficient. Those are of the electrons alone, and count the undoped crystal's own among them. The Seebeck mass is null where no such band was found.", "While one sign of carrier conducts, the coefficient depends on how the relaxation time changes with energy, and not on its length. The second set of values has scattering in proportion to the density of states, which in doped crystals missed measurements by more, nearly always falling short, and sometimes had the wrong sign. Among undoped semimetals it had the measured sign in CoSi, NbP, NbAs, TaAs and ScAs, but on r²SCAN's bands not in Fe₂VAl.", "Doping only moves the Fermi level in the static crystal's bands, which is crude at 10²¹ per cm³. Phonon drag and polarons are left out, and whether the crystal can be so doped or so heated isn't calculated."], "caution": "Some of these results are doubtful; see the notes after them.", "structure": {"cell": {"a": 9.395, "c": 2.994}, "sites": [["Ta", "2a", 0, 0, 0], ["Ta", "4g", 0.1763, 0.6763, 0], ["Ru", "2c", 0, 0.5, 0.5], ["Ru", "8j", 0.0712, 0.2182, 0.5], ["B", "4g", 0.3787, 0.8787, 0]], "relaxed_in": "r²SCAN", "starting_structure": "a calculated one from the Materials Project"}, "values": {"net_doping_per_cm3": [1e+18, 1e+19, 1e+20, 1e+21], "seebeck_coefficient_microvolt_per_K": {"300 K": [-6, -6, -6, -2], "600 K": [-10, -10, -9, -3], "900 K": [-10, -10, -10, -5]}, "seebeck_coefficient_with_scattering_by_density_of_states_microvolt_per_K": {"300 K": [-10, -10, -10, -8], "600 K": [-22, -22, -21, -11], "900 K": [-28, -28, -27, -11]}, "seebeck_coefficient_by_axis_microvolt_per_K": {"a": {"300 K": [14, 15, 15, 14], "600 K": [28, 28, 28, 31], "900 K": [49, 49, 48, 47]}, "c": {"300 K": [-8, -8, -7, -2], "600 K": [-13, -13, -13, -5], "900 K": [-16, -16, -15, -8]}}, "conductivity_over_relaxation_time_1e18_per_ohm_m_s": {"300 K": [170, 170, 170, 180], "600 K": [170, 170, 170, 180], "900 K": [170, 170, 170, 180]}, "conductivity_over_relaxation_time_by_axis_1e18_per_ohm_m_s": {"a": {"300 K": [21, 21, 20, 15], "600 K": [20, 20, 20, 16], "900 K": [21, 21, 20, 16]}, "c": {"300 K": [470, 470, 480, 520], "600 K": [470, 470, 480, 510], "900 K": [470, 470, 470, 510]}}, "undoped_seebeck_coefficient_microvolt_per_K": {"300 K": -6, "600 K": -10, "900 K": -10}, "undoped_seebeck_coefficient_with_scattering_by_density_of_states_microvolt_per_K": {"300 K": -10, "600 K": -22, "900 K": -28}, "undoped_seebeck_coefficient_by_axis_microvolt_per_K": {"a": {"300 K": 14, "600 K": 28, "900 K": 49}, "c": {"300 K": -8, "600 K": -13, "900 K": -16}}, "undoped_conductivity_over_relaxation_time_1e18_per_ohm_m_s": {"300 K": 170, "600 K": 170, "900 K": 170}, "undoped_conductivity_over_relaxation_time_by_axis_1e18_per_ohm_m_s": {"a": {"300 K": 21, "600 K": 21, "900 K": 21}, "c": {"300 K": 470, "600 K": 470, "900 K": 470}}, "undoped_carriers_of_each_sign_per_cm3": {"300 K": 5.2e+21, "600 K": 5.2e+21, "900 K": 5.2e+21}, "fermi_level_above_the_conduction_band_bottom_eV": {"300 K": [1.15, 1.15, 1.16, 1.29], "600 K": [1.15, 1.16, 1.17, 1.29], "900 K": [1.16, 1.16, 1.17, 1.29]}, "conductivity_mass_in_electron_masses": {"300 K": [1.3, 1.3, 1.3, 1.3], "600 K": [1.3, 1.3, 1.3, 1.4], "900 K": [1.3, 1.3, 1.3, 1.4]}, "seebeck_mass_in_electron_masses": {"300 K": [null, null, 0.76, null], "600 K": [0.74, 0.73, 0.7, 0.34], "900 K": [0.67, 0.66, 0.64, 0.39]}, "highest_power_factor_over_relaxation_time_1e10_W_per_m_K2_s": {"300 K": 0.6, "600 K": 1.7, "900 K": 1.8}, "doping_at_that_power_factor_per_cm3": {"300 K": 1e+17, "600 K": 1e+17, "900 K": 1e+17}, "seebeck_coefficient_at_that_power_factor_microvolt_per_K": {"300 K": -6, "600 K": -10, "900 K": -10}, "overlap_of_these_bands_eV": 2.23}, "ground_state": {"method": "r²SCAN", "program": "dft", "energy_above_hull_meV_per_atom": 0, "magnetic_order": "none"}, "notes_on_the_results": {"notes": ["The bands are r²SCAN's, corrected by a fit to HSE06's own levels at 60 k-points. Near the edges the fit misses a point that is left out of it by about 17 meV, on average.", "The bands have an overlap of 2.23 eV. A narrow gap or an overlap can change much with the method, and these results with it. HSE06 was made self-consistent on a thin k-mesh, which can widen a narrow gap by about 0.05 eV.", "Within 0.3 eV of their bottom, the conduction bands have minima at M (one valley). Valleys with a barrier of under 15 meV between them count as one. Where two bands cross, the interpolation can make the crossing look like a valley.", "The sums count the calculated bands' states within 1.2 eV of the band edges, with BoltzTraP2's limit on the Fermi function's argument (fd._FD_XMAX) set to 60. For the second set, our script finds the mean squared velocity at each energy in bins of 0.005 meV, on up to eight randomly shifted k-meshes.", "BoltzTraP2 interpolated the bands from 1,539 k-points that symmetry leaves distinct, and misses further points in and around the overlap by about 5 meV. The crystal's lattice planes lie up to 9.4 Å apart, so each k-point near a band edge was put on a line of 12 across the zone, at right angles to those planes. As a check, the sums were repeated with lines of half as many, and on a coarser mesh of the interpolated bands, each time with other random shifts. That changes the given tables of Seebeck coefficients and conductivities by 2% or less, with a coefficient's size taken as at least 86 μV/K and at most 500. Any that it changes by over 5%, or doesn't give, is null, as is an axis's coefficient wherever its conductivity is. So is any mass or power factor that rests on one, or itself changes by over 10%, or whose best doping isn't settled.", "If the real crystal has a gap, even HSE06 may leave it too narrow or closed, since the structure was relaxed without one, which can move the bonds that set it.", "The undoped crystal's own electrons and holes change the coefficient by 10 μV/K or more up to 10²¹ per cm³ at 300 K, up to 10²¹ at 600 K and up to 10²¹ at 900 K, and the second set's often at heavier doping and lower temperature too. Those values hang on the overlap, and on giving electrons and holes the same relaxation time.", "The undoped values hang on the overlap, and the coefficient above all on the assumption that electrons and holes have the same relaxation time.", "The values without an axis are for grains of all orientations side by side. It can conduct under 5% as well in the plane of a and b as it does at best, so the coefficient there is of little use, and a few carriers of the other sign can set it.", "The highest power factor is sought among the dopings of 10¹⁷ to 10²¹ per cm³ that give the coefficient the carriers' own sign, and leave the Fermi level within 0.5 eV of the overlap. At 300, 600 and 900 K it is still rising at one of those limits. At 300, 600 and 900 K its coefficient is under 100 μV/K in size, so the carriers' own conduction of heat would leave a poor thermoelectric."]}, "run_times": {"this_property": ["r²SCAN+SOC single point with band energies, 22 runs (20 atoms, 224 k-points): from 34 s (bands at 6 k-points) to 73 s (bands at 54 k-points) on 16 vCPUs (AMD EPYC), summing to 21 min.", "Gaussian-process model of a hybrid's correction to the bands, 5 runs: 2 to 3 s each on 4 vCPUs (AMD EPYC), summing to 11 s.", "HSE06+SOC single point with band energies, 8 runs (20 atoms, 12 k-points, light settings): from 63 s (bands at 6 k-points) to 84 s (bands at 9 k-points) on 32 vCPUs, summing to 9.4 min.", "r²SCAN+SOC single point with band energies, 16 runs (20 atoms, 224 k-points): from 77 s to 8.2 min (both of those: bands at 56 k-points) on 16 vCPUs (Intel Xeon), summing to 51 min.", "BoltzTraP2, band interpolation and Boltzmann transport, 3 runs (20 atoms, 39 bands): from 84 s to 3.4 min (both of those: 1,539 irreducible k-points) on 4 vCPUs, summing to 6.5 min.", "BoltzTraP2, band interpolation and search for valleys (20 atoms, 39 bands, 650 irreducible k-points): 14 s on 4 vCPUs (Intel Xeon).", "Together these used 25 vCPU-hours."]}}